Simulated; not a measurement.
{"material": "amorphous LaYO₃ on monolayer WS₂", "family": "amorphous insulators on monolayer channels", "design": {"channel": "WS2", "host": "Y", "guest": "La", "share": 0.5, "nitrogen": 0}, "what": "one periodic stack of partly crystallised LaYO₃ and monolayer WS₂, with two interfaces", "formula": "La21W12Y21H8O67S24", "method": "A stack is periodic, with one perfect trigonal prismatic sheet of 12 formula units between the two faces of a film of the insulator. The film was melted and quenched alone by the learned potential PET-MAD, with every mass set to 25 u, and four hydrogens on each face, which extra anions balance (two H₂O in an oxide). Restraints kept it within 21 Å, the anions apart, and each hydrogen on an anion near its face. That potential, with D3's dispersion, laid the sheet on the film and set the stack's height. Then r²SCAN+rVV10 relaxed its atoms for up to about eight steps at Γ, and r²SCAN at one other k-point lined up the sheet and the film's middle by the potentials at their atoms. The insulator's edges are medians over 6 cells of the glass alone, which PET-MAD quenched and r²SCAN relaxed. They are from PBE0 with 1/ε∞ of exact exchange, in one snapshot of PET-MAD's zero-point and 300 K vibrations. The sheet is cut from the 2H crystal, as r²SCAN+rVV10 relaxes that. Its edges are the free sheet's in HSE06, each moved as spin–orbit coupling moves r²SCAN's. The code is our DFT code, but for the crystal, the spin–orbit shifts and the glass's ε∞, which are VASP's.", "check_against_measurements": {"summary": "This method failed its check, against 20 barriers for holes by photoemission on MoS₂ and WS₂ of one or more layers. A change of insulator was 1.31 eV off (root mean square), where 0.5 was allowed and predicting no change gives 1.28. The values were 1.0 eV off, and the worst, one each of TiO₂ and ZnO, 2.5 eV. Three changes of channel on silica were 0.95 eV off, against 0.57. Six conduction edges by internal photoemission were from 0.4 eV too low to 1.4 eV too high. These figures are from before hydrogen was tethered to the anions in the melt. The channel's gap, which the barrier for electrons subtracts, is unchecked, as are the density, the permittivity and the bonds.", "properties": {}}, "caveats": ["The barriers rest on the dipoles of the film's faces, which the potential and the assumed amount of hydrogen set, and the standard errors leave that out. The potential feels no long-range field, and nothing keeps a film unpolarised. So a stack's barriers are for the film's middle, between faces whose own can differ by 2 eV. An insulator that is grown on a sheet may meet it quite differently, and its screening of the sheet's gap isn't included.", "A stack has a gap if r²SCAN gives it over 0.3 eV at its one k-point. The others are averaged in, and the mean is unsound if they are the majority.", "By our own rule, a cell is partly crystallised if its cations' strongest Bragg peak is over half a perfect crystal's. Glassy ones have 0.15 to 0.4 of it, and some lie between.", "The hybrid's gaps of these glasses can miss those of real films by about 2 eV either way. Silica's is 9.9 eV against a measured 8.9 (Afanas'ev and Stesmans, 2000).", "The quick quench leaves defects in some films, such as molecules of water, or silicon with under four anions."], "against_photoemission": "This very pair wasn't compared. In the check's Y₂O₃ on monolayer WS₂, the barrier for holes is 1.40 eV below one group's measured value. This design may miss by another amount.", "this_stack": {"electron_barrier_ev": 3.231, "hole_barrier_ev": 0.065, "r2scan_gap_at_one_k_point_ev": 1.094}, "mean_of_all_stacks": {"electron_barrier_ev": 3.255, "hole_barrier_ev": 0.04, "percent_with_a_gap": 100.0}, "partly_crystallised": true, "strongest_bragg_peak_of_the_cations": 0.699, "closest_pair_across_without_hydrogen": {"atoms": "S–O", "angstrom": 2.65}, "hydrogens_on_no_anion": 0, "quench_ps": 15.0, "structure_from_learned_potential": {"lattice_angstrom": [[10.97, 0.0, 0.0], [-5.485, 9.5, 0.0], [0.0, 0.0, 25.508]], "sites_fractional": [["W", 0.1639, 0.6782, 0.0492], ["S", 0.8275, 0.3423, 0.9896], ["S", 0.8314, 0.3456, 0.1104], ["W", 0.3313, 0.0119, 0.0501], ["S", 0.9976, 0.6774, 0.9875], ["S", 0.9959, 0.6771, 0.11], ["W", 0.1635, 0.177, 0.0469], ["S", 0.8317, 0.8443, 0.9861], ["S", 0.8299, 0.8437, 0.109], ["W", 0.3286, 0.5089, 0.0469], ["S", 0.9948, 0.1768, 0.9869], ["S", 0.9977, 0.1778, 0.1081], ["W", 0.4975, 0.8466, 0.0486], ["S", 0.1622, 0.5126, 0.9869], ["S", 0.1647, 0.5101, 0.1096], ["W", 0.4966, 0.3443, 0.048], ["S", 0.1647, 0.0087, 0.9875], ["S", 0.1622, 0.0121, 0.1098], ["W", 0.6651, 0.6777, 0.047], ["S", 0.3309, 0.3436, 0.9854], ["S", 0.3277, 0.3423, 0.1076], ["W", 0.8294, 0.0094, 0.048], ["S", 0.4962, 0.6794, 0.986], ["S", 0.4962, 0.6763, 0.1066], ["W", 0.6623, 0.1766, 0.0502], ["S", 0.3308, 0.8467, 0.9893], ["S", 0.3306, 0.844, 0.1109], ["W", 0.8293, 0.5112, 0.0487], ["S", 0.4974, 0.1767, 0.9879], ["S", 0.4968, 0.1808, 0.1112], ["W", 0.9963, 0.8436, 0.0485], ["S", 0.6641, 0.5098, 0.9863], ["S", 0.6622, 0.512, 0.1096], ["W", 0.997, 0.3448, 0.0485], ["S", 0.6631, 0.0122, 0.9872], ["S", 0.6649, 0.0102, 0.1106], ["Y", 0.8004, 0.3472, 0.3098], ["O", 0.2872, 0.2811, 0.4403], ["La", 0.9764, 0.3407, 0.5566], ["O", 0.3811, 0.4227, 0.2108], ["Y", 0.1583, 0.6362, 0.2815], ["La", 0.9139, 0.9672, 0.6105], ["O", 0.7314, 0.4328, 0.2401], ["Y", 0.1433, 0.8587, 0.7348], ["Y", 0.7693, 0.2648, 0.442], ["O", 0.608, 0.0792, 0.8308], ["Y", 0.8306, 0.6605, 0.2565], ["Y", 0.5056, 0.3448, 0.2571], ["La", 0.5373, 0.9696, 0.5189], ["O", 0.8915, 0.3653, 0.7866], ["La", 0.0808, 0.2985, 0.3836], ["La", 0.5067, 0.0014, 0.3603], ["O", 0.5335, 0.2312, 0.4552], ["O", 0.5582, 0.2318, 0.3202], ["O", 0.2169, 0.5201, 0.5474], ["O", 0.7458, 0.807, 0.2288], ["Y", 0.5448, 0.3113, 0.6896], ["La", 0.8205, 0.5344, 0.8039], ["O", 0.8951, 0.8131, 0.325], ["La", 0.8994, 0.6135, 0.643], ["La", 0.1494, 0.9717, 0.3149], ["O", 0.5308, 0.7415, 0.4985], ["O", 0.6582, 0.0229, 0.439], ["Y", 0.966, 0.7636, 0.5145], ["O", 0.5808, 0.1584, 0.727], ["O", 0.0708, 0.6746, 0.8043], ["Y", 0.5198, 0.6489, 0.2183], ["O", 0.2662, 0.48, 0.6781], ["O", 0.8497, 0.2308, 0.368], ["O", 0.0816, 0.4102, 0.2926], ["O", 0.0555, 0.2573, 0.7342], ["Y", 0.5977, 0.6842, 0.5722], ["O", 0.7342, 0.2346, 0.5315], ["O", 0.8498, 0.7409, 0.8541], ["O", 0.9462, 0.5878, 0.3168], ["La", 0.4575, 0.5676, 0.735], ["O", 0.6972, 0.4124, 0.6285], ["La", 0.8263, 0.856, 0.7676], ["O", 0.7412, 0.418, 0.3898], ["La", 0.5629, 0.3085, 0.5507], ["La", 0.8058, 0.2396, 0.8758], ["O", 0.2816, 0.1349, 0.2437], ["O", 0.8534, 0.8062, 0.452], ["O", 0.6284, 0.4999, 0.7438], ["O", 0.3588, 0.8922, 0.4494], ["O", 0.0909, 0.7257, 0.5816], ["La", 0.13, 0.864, 0.8658], ["O", 0.084, 0.776, 0.236], ["O", 0.101, 0.973, 0.5407], ["La", 0.1035, 0.5028, 0.73], ["La", 0.2757, 0.0687, 0.4642], ["O", 0.077, 0.3211, 0.8765], ["Y", 0.8394, 0.6451, 0.3891], ["O", 0.4935, 0.4726, 0.5417], ["Y", 0.1818, 0.2937, 0.2592], ["O", 0.0089, 0.6732, 0.4446], ["La", 0.566, 0.9057, 0.6648], ["La", 0.1323, 0.1955, 0.8067], ["Y", 0.2486, 0.964, 0.6005], ["Y", 0.2364, 0.6447, 0.6151], ["Y", 0.4643, 0.164, 0.8029], ["O", 0.2224, 0.7383, 0.6944], ["O", 0.5781, 0.8062, 0.759], ["O", 0.266, 0.7608, 0.8862], ["O", 0.6236, 0.3335, 0.8568], ["O", 0.3163, 0.9418, 0.7979], ["O", 0.5122, 0.687, 0.6497], ["O", 0.3981, 0.0739, 0.5391], ["O", 0.702, 0.0927, 0.2787], ["Y", 0.6737, 0.822, 0.4308], ["Y", 0.2054, 0.703, 0.4162], ["O", 0.3842, 0.2097, 0.6297], ["O", 0.0097, 0.4771, 0.643], ["O", 0.9128, 0.7108, 0.728], ["O", 0.9847, 0.1001, 0.2281], ["O", 0.873, 0.0691, 0.8125], ["O", 0.9958, 0.3377, 0.4652], ["La", 0.4447, 0.8391, 0.8251], ["O", 0.2868, 0.5698, 0.7983], ["O", 0.374, 0.6644, 0.2675], ["O", 0.2579, 0.8044, 0.3396], ["O", 0.0392, 0.1992, 0.5995], ["O", 0.3472, 0.2555, 0.7492], ["Y", 0.8198, 0.9653, 0.2917], ["O", 0.9137, 0.4725, 0.884], ["O", 0.0507, 0.1172, 0.3257], ["Y", 0.1287, 0.5504, 0.8614], ["O", 0.8128, 0.7213, 0.5797], ["O", 0.3189, 0.0744, 0.3756], ["O", 0.3515, 0.3609, 0.3226], ["O", 0.8113, 0.9772, 0.6926], ["La", 0.3451, 0.4893, 0.4815], ["O", 0.2785, 0.555, 0.3974], ["O", 0.109, 0.9703, 0.6651], ["O", 0.6888, 0.925, 0.5865], ["O", 0.611, 0.8398, 0.35], ["O", 0.0663, 0.9616, 0.7942], ["Y", 0.4958, 0.3279, 0.3874], ["O", 0.2905, 0.1323, 0.8662], ["O", 0.6016, 0.5693, 0.282], ["O", 0.5838, 0.5794, 0.4041], ["La", 0.7988, 0.1534, 0.7458], ["La", 0.203, 0.2465, 0.6647], ["Y", 0.4554, 0.5977, 0.3397], ["O", 0.3978, 0.8716, 0.6032], ["H", 0.9503, 0.0696, 0.1932], ["H", 0.117, 0.8146, 0.2016], ["H", 0.6616, 0.0826, 0.2444], ["H", 0.2524, 0.1002, 0.2085], ["H", 0.7988, 0.7286, 0.8862], ["H", 0.0939, 0.2981, 0.9113], ["H", 0.6098, 0.372, 0.8888], ["H", 0.326, 0.1804, 0.8991]]}, "structure_after_r2scan": {"lattice_angstrom": [[10.97, 0.0, 0.0], [-5.485, 9.5, 0.0], [0.0, 0.0, 25.508]], "sites_fractional": [["W", 0.1361, 0.7119, 0.0484], ["S", 0.7986, 0.3756, 0.9871], ["S", 0.803, 0.3786, 0.1108], ["W", 0.3021, 0.045, 0.0497], ["S", 0.9688, 0.7102, 0.9864], ["S", 0.9678, 0.7105, 0.1097], ["W", 0.1346, 0.2115, 0.0473], ["S", 0.8014, 0.8774, 0.9864], ["S", 0.8028, 0.878, 0.11], ["W", 0.3012, 0.5427, 0.0479], ["S", 0.9645, 0.2092, 0.9868], ["S", 0.9685, 0.2119, 0.1094], ["W", 0.4683, 0.8787, 0.0489], ["S", 0.1349, 0.5443, 0.9868], ["S", 0.1347, 0.5437, 0.1097], ["W", 0.4674, 0.3775, 0.0489], ["S", 0.1357, 0.043, 0.9868], ["S", 0.1334, 0.0448, 0.1098], ["W", 0.6365, 0.7117, 0.0484], ["S", 0.3032, 0.3778, 0.9861], ["S", 0.2989, 0.3756, 0.1093], ["W", 0.8005, 0.0429, 0.0487], ["S", 0.4692, 0.7123, 0.987], ["S", 0.4677, 0.71, 0.1096], ["W", 0.6352, 0.2115, 0.0499], ["S", 0.303, 0.881, 0.9879], ["S", 0.3014, 0.8776, 0.1109], ["W", 0.8016, 0.5431, 0.0483], ["S", 0.4689, 0.2108, 0.988], ["S", 0.4685, 0.2128, 0.1115], ["W", 0.9674, 0.8768, 0.0481], ["S", 0.6349, 0.544, 0.987], ["S", 0.635, 0.5439, 0.1104], ["W", 0.9668, 0.3777, 0.0479], ["S", 0.6344, 0.0451, 0.9874], ["S", 0.6355, 0.044, 0.1111], ["Y", 0.8044, 0.3309, 0.3125], ["O", 0.3014, 0.2638, 0.4455], ["La", 0.9545, 0.3323, 0.5619], ["O", 0.3866, 0.3972, 0.2073], ["Y", 0.1613, 0.6141, 0.2802], ["La", 0.9182, 0.9548, 0.6139], ["O", 0.7342, 0.4136, 0.2397], ["Y", 0.1513, 0.8753, 0.733], ["Y", 0.7711, 0.242, 0.4433], ["O", 0.6017, 0.0757, 0.8469], ["Y", 0.8333, 0.6407, 0.2579], ["Y", 0.5085, 0.3231, 0.259], ["La", 0.5381, 0.9462, 0.5204], ["O", 0.9201, 0.3764, 0.7847], ["La", 0.0858, 0.2802, 0.3842], ["La", 0.5101, 0.985, 0.3643], ["O", 0.533, 0.1916, 0.4507], ["O", 0.5666, 0.2213, 0.3225], ["O", 0.2077, 0.4703, 0.5646], ["O", 0.7536, 0.788, 0.226], ["Y", 0.5489, 0.278, 0.6858], ["La", 0.8446, 0.5443, 0.8021], ["O", 0.8945, 0.7947, 0.3253], ["La", 0.8757, 0.5893, 0.6512], ["La", 0.1509, 0.9474, 0.3144], ["O", 0.5145, 0.7073, 0.4995], ["O", 0.664, 0.9991, 0.4399], ["Y", 0.9648, 0.7454, 0.517], ["O", 0.6009, 0.1391, 0.728], ["O", 0.098, 0.6818, 0.8058], ["Y", 0.5254, 0.6253, 0.2174], ["O", 0.3094, 0.5299, 0.6781], ["O", 0.8567, 0.2146, 0.3697], ["O", 0.0884, 0.3899, 0.2942], ["O", 0.1029, 0.2809, 0.7226], ["Y", 0.6037, 0.6652, 0.5727], ["O", 0.7259, 0.2099, 0.5305], ["O", 0.8791, 0.7561, 0.8546], ["O", 0.9511, 0.5703, 0.3171], ["La", 0.4909, 0.5489, 0.7365], ["O", 0.7006, 0.3763, 0.6224], ["La", 0.8441, 0.8823, 0.7703], ["O", 0.751, 0.4057, 0.3947], ["La", 0.5517, 0.2846, 0.5481], ["La", 0.8379, 0.2294, 0.8621], ["O", 0.2859, 0.1129, 0.2436], ["O", 0.8288, 0.7671, 0.4584], ["O", 0.6732, 0.4753, 0.7302], ["O", 0.3639, 0.8668, 0.4464], ["O", 0.0736, 0.6911, 0.5813], ["La", 0.157, 0.8815, 0.8629], ["O", 0.0831, 0.7499, 0.234], ["O", 0.1003, 0.9548, 0.5427], ["La", 0.145, 0.534, 0.735], ["La", 0.2736, 0.0365, 0.4626], ["O", 0.1074, 0.3227, 0.8769], ["Y", 0.8399, 0.6317, 0.3911], ["O", 0.4714, 0.4452, 0.5512], ["Y", 0.1831, 0.2709, 0.2599], ["O", 0.0319, 0.6997, 0.4411], ["La", 0.5655, 0.8702, 0.6676], ["La", 0.1716, 0.2235, 0.7978], ["Y", 0.2489, 0.9502, 0.6022], ["Y", 0.2207, 0.6339, 0.6156], ["Y", 0.4916, 0.1721, 0.8043], ["O", 0.2196, 0.7515, 0.6902], ["O", 0.5905, 0.7818, 0.7665], ["O", 0.2876, 0.7644, 0.8887], ["O", 0.6339, 0.3654, 0.8507], ["O", 0.3309, 0.9508, 0.7959], ["O", 0.5786, 0.673, 0.6579], ["O", 0.395, 0.0485, 0.5388], ["O", 0.7121, 0.0811, 0.2796], ["Y", 0.6588, 0.7901, 0.4317], ["Y", 0.2052, 0.6823, 0.4128], ["O", 0.3832, 0.1921, 0.6267], ["O", 0.9967, 0.4555, 0.6568], ["O", 0.924, 0.7288, 0.733], ["O", 0.9871, 0.0823, 0.2246], ["O", 0.8954, 0.1048, 0.8011], ["O", 0.0034, 0.3353, 0.4702], ["La", 0.459, 0.8432, 0.8226], ["O", 0.3017, 0.5543, 0.8024], ["O", 0.3727, 0.6343, 0.2639], ["O", 0.2661, 0.7831, 0.3368], ["O", 0.0156, 0.1899, 0.6066], ["O", 0.3852, 0.2737, 0.748], ["Y", 0.8225, 0.9481, 0.2926], ["O", 0.9288, 0.4634, 0.8858], ["O", 0.0514, 0.0986, 0.3243], ["Y", 0.1467, 0.5527, 0.8642], ["O", 0.8148, 0.7013, 0.5822], ["O", 0.3159, 0.0521, 0.3739], ["O", 0.353, 0.3398, 0.3219], ["O", 0.8109, 0.9817, 0.6935], ["La", 0.324, 0.4603, 0.4886], ["O", 0.2779, 0.5303, 0.3984], ["O", 0.1092, 0.9667, 0.6628], ["O", 0.6833, 0.9006, 0.5874], ["O", 0.6103, 0.8173, 0.3486], ["O", 0.0895, 0.9841, 0.7951], ["Y", 0.4986, 0.3109, 0.3899], ["O", 0.3151, 0.1484, 0.8644], ["O", 0.6027, 0.5502, 0.2807], ["O", 0.5876, 0.5577, 0.4003], ["La", 0.8542, 0.2024, 0.7204], ["La", 0.232, 0.2975, 0.6436], ["Y", 0.4535, 0.5764, 0.3393], ["O", 0.3974, 0.8462, 0.6031], ["H", 0.9477, 0.022, 0.1947], ["H", 0.1237, 0.7989, 0.2017], ["H", 0.6694, 0.072, 0.2457], ["H", 0.2572, 0.0863, 0.2078], ["H", 0.8282, 0.731, 0.8873], ["H", 0.1498, 0.3066, 0.9072], ["H", 0.6632, 0.3784, 0.8869], ["H", 0.3642, 0.2097, 0.8934]]}, "definitions": "The barrier for holes is the channel's valence edge less the insulator's, and that for electrons is the insulator's conduction edge less the channel's. By our own rule, the glass's valence edge passes over one filled level for every 20 anions, which in oxides usually puts it 0.2 to 0.7 eV under the highest, and with nitrogen can put it further. Its conduction edge passes over up to as many empty levels that are spread over fewer than ten atoms.", "run_times": ["r²SCAN and HSE06 on the channel in our DFT code, 2 runs (3 to 12 atoms): 22 to 28 s each on 16 vCPUs (AMD EPYC, Intel Xeon).", "melt, quench and vibrations of the glass with PET-MAD, 6 runs (95 atoms): 1,310 to 1,797 s each on 4 vCPUs (AMD EPYC).", "r²SCAN relaxation of the glass in our DFT code, 6 runs (95 atoms): 314 to 618 s each on 16 vCPUs (AMD EPYC, Intel Xeon).", "levels of the glass in our DFT code, once with HSE06 and twice with dielectric-dependent PBE0, 6 runs (95 atoms): 247 to 301 s each on 16 vCPUs (AMD EPYC).", "melt and quench of the film with PET-MAD, 16 runs (117 atoms): 1,186 to 2,096 s each on 4 vCPUs (AMD EPYC).", "relaxation of the sheet on the film with PET-MAD and D3, 16 runs (153 atoms): 379 to 645 s each on 4 vCPUs (AMD EPYC).", "r²SCAN+rVV10 relaxation of the stack in our DFT code, 16 runs (153 atoms): 76 to 275 s each on 16 vCPUs (AMD EPYC, Intel Xeon)."]}